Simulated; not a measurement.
{"material": "amorphous B₂O₃ on monolayer MoTe₂", "family": "amorphous insulators on monolayer channels", "design": {"channel": "MoTe2", "host": "B", "guest": null, "share": 0.3, "nitrogen": 0}, "what": "one periodic stack of amorphous B₂O₃ and monolayer MoTe₂, with two interfaces", "formula": "Mo12B72H8O112Te24", "method": "A stack is periodic, with one perfect trigonal prismatic sheet of 12 formula units between the two faces of a film of the insulator. The film was melted and quenched alone by the learned potential PET-MAD, with every mass set to 25 u, and four hydrogens on each face, which extra anions balance (two H₂O in an oxide). Restraints kept it within 21 Å, the anions apart, and each hydrogen on an anion near its face. That potential, with D3's dispersion, laid the sheet on the film and set the stack's height. Then r²SCAN+rVV10 relaxed its atoms for up to about eight steps at Γ, and r²SCAN at one other k-point lined up the sheet and the film's middle by the potentials at their atoms. The insulator's edges are medians over 6 cells of the glass alone, which PET-MAD quenched and r²SCAN relaxed. They are from PBE0 with 1/ε∞ of exact exchange, in one snapshot of PET-MAD's zero-point and 300 K vibrations. The sheet is cut from the 2H crystal, as r²SCAN+rVV10 relaxes that. Its edges are the free sheet's in HSE06, each moved as spin–orbit coupling moves r²SCAN's. The code is our DFT code, but for the crystal, the spin–orbit shifts and the glass's ε∞, which are VASP's.", "check_against_measurements": {"summary": "This method failed its check, against 20 barriers for holes by photoemission on MoS₂ and WS₂ of one or more layers. A change of insulator was 1.31 eV off (root mean square), where 0.5 was allowed and predicting no change gives 1.28. The values were 1.0 eV off, and the worst, one each of TiO₂ and ZnO, 2.5 eV. Three changes of channel on silica were 0.95 eV off, against 0.57. Six conduction edges by internal photoemission were from 0.4 eV too low to 1.4 eV too high. These figures are from before hydrogen was tethered to the anions in the melt. The channel's gap, which the barrier for electrons subtracts, is unchecked, as are the density, the permittivity and the bonds.", "properties": {}}, "caveats": ["The barriers rest on the dipoles of the film's faces, which the potential and the assumed amount of hydrogen set, and the standard errors leave that out. The potential feels no long-range field, and nothing keeps a film unpolarised. So a stack's barriers are for the film's middle, between faces whose own can differ by 2 eV. An insulator that is grown on a sheet may meet it quite differently, and its screening of the sheet's gap isn't included.", "A stack has a gap if r²SCAN gives it over 0.3 eV at its one k-point. The others are averaged in, and the mean is unsound if they are the majority.", "By our own rule, a cell is partly crystallised if its cations' strongest Bragg peak is over half a perfect crystal's. Glassy ones have 0.15 to 0.4 of it, and some lie between.", "The hybrid's gaps of these glasses can miss those of real films by about 2 eV either way. Silica's is 9.9 eV against a measured 8.9 (Afanas'ev and Stesmans, 2000).", "The quick quench leaves defects in some films, such as molecules of water, or silicon with under four anions."], "this_stack": {"electron_barrier_ev": 2.99, "hole_barrier_ev": 6.021, "r2scan_gap_at_one_k_point_ev": 1.534}, "mean_of_all_stacks": {"electron_barrier_ev": 3.037, "hole_barrier_ev": 5.974, "percent_with_a_gap": 100.0}, "partly_crystallised": false, "strongest_bragg_peak_of_the_cations": 0.134, "closest_pair_across_without_hydrogen": {"atoms": "Te–B", "angstrom": 3.34}, "hydrogens_on_no_anion": 0, "quench_ps": 14.4, "structure_from_learned_potential": {"lattice_angstrom": [[12.271, 0.0, 0.0], [-6.135, 10.627, 0.0], [0.0, 0.0, 28.464]], "sites_fractional": [["Mo", 0.1594, 0.6641, 0.0687], ["Te", 0.8256, 0.3305, 0.0052], ["Te", 0.8255, 0.3318, 0.1312], ["Mo", 0.326, 0.9987, 0.0703], ["Te", 0.9931, 0.665, 0.0054], ["Te", 0.9916, 0.6618, 0.1316], ["Mo", 0.1579, 0.1641, 0.0705], ["Te", 0.8258, 0.8307, 0.0059], ["Te", 0.8256, 0.8315, 0.1326], ["Mo", 0.3251, 0.498, 0.0697], ["Te", 0.9931, 0.1639, 0.0062], ["Te", 0.9901, 0.1645, 0.1326], ["Mo", 0.4932, 0.8318, 0.0696], ["Te", 0.1599, 0.4979, 0.0055], ["Te", 0.1582, 0.4974, 0.132], ["Mo", 0.4924, 0.3319, 0.0698], ["Te", 0.1594, 0.9984, 0.0073], ["Te", 0.1578, 0.9965, 0.1332], ["Mo", 0.6599, 0.6648, 0.0693], ["Te", 0.3233, 0.3299, 0.0076], ["Te", 0.3257, 0.3318, 0.1332], ["Mo", 0.8254, 0.9976, 0.0692], ["Te", 0.492, 0.6639, 0.0064], ["Te", 0.4933, 0.6646, 0.1325], ["Mo", 0.659, 0.1647, 0.069], ["Te", 0.3264, 0.8332, 0.0068], ["Te", 0.3255, 0.8303, 0.1325], ["Mo", 0.8253, 0.4977, 0.0682], ["Te", 0.4913, 0.1646, 0.0063], ["Te", 0.494, 0.1661, 0.1329], ["Mo", 0.9916, 0.8303, 0.0694], ["Te", 0.6575, 0.4972, 0.0059], ["Te", 0.6612, 0.4987, 0.1322], ["Mo", 0.9927, 0.3316, 0.0687], ["Te", 0.6591, 0.9981, 0.0063], ["Te", 0.66, 0.9989, 0.1328], ["O", 0.1184, 0.0378, 0.4937], ["O", 0.7026, 0.0673, 0.5094], ["O", 0.2508, 0.9339, 0.6414], ["B", 0.9972, 0.3314, 0.6291], ["B", 0.5425, 0.9322, 0.3053], ["O", 0.8296, 0.7045, 0.536], ["B", 0.7926, 0.1316, 0.4759], ["O", 0.1782, 0.1748, 0.624], ["B", 0.5865, 0.2931, 0.5197], ["O", 0.55, 0.8268, 0.3175], ["O", 0.8136, 0.6425, 0.6818], ["B", 0.3684, 0.9517, 0.6373], ["B", 0.3431, 0.179, 0.3991], ["O", 0.6465, 0.384, 0.4149], ["B", 0.5319, 0.5728, 0.7044], ["O", 0.3898, 0.6963, 0.7738], ["O", 0.8657, 0.4403, 0.4058], ["O", 0.9461, 0.7722, 0.2301], ["O", 0.7163, 0.3846, 0.2383], ["B", 0.4018, 0.3224, 0.5277], ["B", 0.7834, 0.193, 0.67], ["O", 0.4339, 0.3357, 0.8268], ["O", 0.5481, 0.2618, 0.7488], ["O", 0.1508, 0.9447, 0.8868], ["O", 0.0652, 0.3396, 0.4778], ["O", 0.2508, 0.6438, 0.595], ["O", 0.0493, 0.8642, 0.7751], ["B", 0.8659, 0.2593, 0.3212], ["B", 0.1629, 0.1211, 0.4576], ["B", 0.4398, 0.9758, 0.8375], ["O", 0.6125, 0.9455, 0.6965], ["B", 0.7237, 0.9981, 0.7181], ["O", 0.5516, 0.5356, 0.8615], ["O", 0.2893, 0.8027, 0.5385], ["O", 0.5995, 0.8505, 0.8971], ["O", 0.0454, 0.6734, 0.7699], ["B", 0.071, 0.1721, 0.6358], ["O", 0.2847, 0.1833, 0.3576], ["O", 0.3295, 0.9464, 0.859], ["O", 0.4693, 0.6147, 0.6061], ["O", 0.1085, 0.2783, 0.2404], ["O", 0.4447, 0.4368, 0.507], ["O", 0.0508, 0.5271, 0.8202], ["O", 0.8911, 0.4877, 0.5184], ["B", 0.4367, 0.2488, 0.6625], ["O", 0.8234, 0.8851, 0.8142], ["B", 0.4816, 0.4072, 0.8666], ["B", 0.6727, 0.6092, 0.8744], ["B", 0.3103, 0.2808, 0.3301], ["O", 0.6956, 0.7264, 0.4808], ["O", 0.2352, 0.7292, 0.809], ["O", 0.4636, 0.3591, 0.9106], ["B", 0.6606, 0.1408, 0.8267], ["B", 0.6061, 0.701, 0.5136], ["B", 0.2852, 0.2281, 0.5983], ["O", 0.9817, 0.3418, 0.8626], ["O", 0.4241, 0.9511, 0.5966], ["O", 0.5262, 0.4047, 0.238], ["O", 0.0672, 0.4561, 0.6214], ["B", 0.0648, 0.9823, 0.7802], ["B", 0.8143, 0.7574, 0.495], ["B", 0.8276, 0.8301, 0.8551], ["B", 0.5696, 0.02, 0.6753], ["O", 0.3451, 0.7333, 0.3504], ["O", 0.6356, 0.0257, 0.2799], ["B", 0.0129, 0.9339, 0.507], ["O", 0.6239, 0.2047, 0.5186], ["O", 0.7642, 0.2137, 0.8532], ["B", 0.4487, 0.7254, 0.3374], ["O", 0.9001, 0.2606, 0.7863], ["B", 0.0852, 0.7906, 0.7513], ["O", 0.459, 0.1957, 0.3981], ["O", 0.261, 0.2609, 0.2846], ["B", 0.1444, 0.2086, 0.2671], ["B", 0.7291, 0.8644, 0.7836], ["O", 0.959, 0.2503, 0.2972], ["B", 0.7536, 0.2109, 0.3957], ["O", 0.4498, 0.8904, 0.8102], ["O", 0.3276, 0.1399, 0.8659], ["O", 0.4808, 0.6431, 0.5028], ["B", 0.2133, 0.6844, 0.5559], ["O", 0.6789, 0.1206, 0.7797], ["O", 0.2342, 0.481, 0.4271], ["O", 0.8784, 0.2888, 0.6497], ["O", 0.159, 0.8275, 0.7122], ["O", 0.8678, 0.6701, 0.3026], ["B", 0.0119, 0.5509, 0.5021], ["O", 0.1016, 0.6067, 0.5362], ["B", 0.3939, 0.5333, 0.6399], ["O", 0.9023, 0.1267, 0.4762], ["B", 0.0765, 0.4647, 0.8547], ["O", 0.2927, 0.2734, 0.5545], ["O", 0.7326, 0.4436, 0.7196], ["O", 0.0593, 0.0532, 0.7452], ["B", 0.1127, 0.6421, 0.7992], ["B", 0.7979, 0.181, 0.7624], ["B", 0.3964, 0.9099, 0.5505], ["O", 0.6724, 0.6773, 0.6364], ["O", 0.5166, 0.6705, 0.7196], ["O", 0.4451, 0.4899, 0.6734], ["O", 0.9367, 0.8627, 0.8776], ["O", 0.6612, 0.1344, 0.6571], ["O", 0.0602, 0.4692, 0.383], ["B", 0.9079, 0.7899, 0.5683], ["B", 0.3384, 0.8399, 0.3399], ["O", 0.8376, 0.2073, 0.364], ["O", 0.0032, 0.9045, 0.5544], ["O", 0.3867, 0.4037, 0.3427], ["O", 0.2678, 0.4885, 0.6398], ["O", 0.7662, 0.1929, 0.4421], ["B", 0.9878, 0.4894, 0.4163], ["O", 0.8926, 0.7641, 0.6152], ["B", 0.398, 0.518, 0.5054], ["B", 0.3549, 0.4959, 0.3447], ["O", 0.545, 0.0906, 0.8458], ["O", 0.9183, 0.8595, 0.4762], ["O", 0.049, 0.5544, 0.4566], ["O", 0.0797, 0.027, 0.8255], ["O", 0.8035, 0.5546, 0.4586], ["O", 0.347, 0.1452, 0.7831], ["O", 0.2319, 0.8403, 0.3517], ["B", 0.6006, 0.085, 0.5158], ["B", 0.8873, 0.6469, 0.3494], ["O", 0.7174, 0.7382, 0.8752], ["B", 0.7209, 0.3393, 0.284], ["O", 0.9818, 0.3668, 0.2258], ["B", 0.7891, 0.4864, 0.498], ["B", 0.189, 0.4329, 0.4706], ["O", 0.7492, 0.5618, 0.8841], ["O", 0.0029, 0.0935, 0.6721], ["O", 0.6493, 0.2087, 0.3793], ["B", 0.8836, 0.275, 0.8346], ["B", 0.0139, 0.3002, 0.255], ["O", 0.0924, 0.9606, 0.6762], ["O", 0.6072, 0.7805, 0.7911], ["B", 0.588, 0.2684, 0.3973], ["O", 0.3629, 0.735, 0.9022], ["O", 0.0125, 0.7073, 0.3652], ["O", 0.6731, 0.4166, 0.5191], ["B", 0.1962, 0.5302, 0.6168], ["B", 0.5972, 0.6775, 0.6001], ["B", 0.1685, 0.91, 0.6777], ["O", 0.3624, 0.1861, 0.7013], ["B", 0.7922, 0.6952, 0.6427], ["O", 0.4835, 0.9791, 0.5179], ["O", 0.7892, 0.5699, 0.3747], ["B", 0.3708, 0.2075, 0.8251], ["O", 0.4378, 0.9394, 0.318], ["B", 0.967, 0.7427, 0.2745], ["B", 0.5055, 0.717, 0.761], ["O", 0.8041, 0.1383, 0.7147], ["B", 0.272, 0.0114, 0.8704], ["O", 0.6115, 0.3304, 0.3029], ["O", 0.8146, 0.3228, 0.2985], ["O", 0.3931, 0.2423, 0.6189], ["O", 0.274, 0.1422, 0.4392], ["B", 0.724, 0.5485, 0.7083], ["B", 0.1112, 0.7779, 0.3361], ["O", 0.1079, 0.1897, 0.4449], ["O", 0.4516, 0.6168, 0.3425], ["O", 0.0327, 0.2481, 0.6155], ["O", 0.0896, 0.7906, 0.2891], ["B", 0.0227, 0.2165, 0.4663], ["B", 0.419, 0.1978, 0.7437], ["O", 0.4611, 0.2546, 0.5242], ["B", 0.4778, 0.7872, 0.8998], ["O", 0.6199, 0.5509, 0.7249], ["O", 0.2303, 0.4655, 0.3456], ["O", 0.1765, 0.507, 0.8829], ["B", 0.0568, 0.9472, 0.8626], ["O", 0.7724, 0.9462, 0.7457], ["O", 0.0579, 0.0798, 0.2737], ["O", 0.8294, 0.9781, 0.2487], ["B", 0.1725, 0.4739, 0.3859], ["B", 0.9392, 0.027, 0.2612], ["B", 0.6081, 0.3775, 0.2584], ["B", 0.054, 0.0337, 0.6975], ["O", 0.2706, 0.4736, 0.5074], ["B", 0.3563, 0.7706, 0.7982], ["O", 0.6461, 0.7394, 0.5596], ["O", 0.4467, 0.9824, 0.6767], ["B", 0.616, 0.3407, 0.7125], ["B", 0.7761, 0.4886, 0.414], ["O", 0.565, 0.3205, 0.6685], ["H", 0.6999, 0.0054, 0.2708], ["H", 0.4586, 0.3936, 0.2584], ["H", 0.9132, 0.3748, 0.2387], ["H", 0.0257, 0.8255, 0.2151], ["H", 0.4101, 0.2687, 0.9101], ["H", 0.8325, 0.6243, 0.8941], ["H", 0.2388, 0.5964, 0.8836], ["H", 0.6395, 0.7994, 0.8876]]}, "structure_after_r2scan": {"lattice_angstrom": [[12.271, 0.0, 0.0], [-6.135, 10.627, 0.0], [0.0, 0.0, 28.464]], "sites_fractional": [["Mo", 0.1414, 0.6681, 0.068], ["Te", 0.8067, 0.3343, 0.0049], ["Te", 0.8074, 0.3344, 0.1324], ["Mo", 0.307, 0.9997, 0.0689], ["Te", 0.973, 0.6669, 0.0053], ["Te", 0.9738, 0.6663, 0.1315], ["Mo", 0.1416, 0.1687, 0.0688], ["Te", 0.8078, 0.8341, 0.0053], ["Te", 0.8068, 0.8342, 0.1322], ["Mo", 0.3054, 0.4987, 0.0683], ["Te", 0.974, 0.1678, 0.0055], ["Te", 0.9734, 0.1683, 0.1311], ["Mo", 0.473, 0.8349, 0.0684], ["Te", 0.14, 0.5007, 0.0048], ["Te", 0.1408, 0.5015, 0.1313], ["Mo", 0.4732, 0.335, 0.0687], ["Te", 0.1404, 0.0011, 0.0061], ["Te", 0.1401, 0.0003, 0.1317], ["Mo", 0.6418, 0.6681, 0.0686], ["Te", 0.3067, 0.3335, 0.005], ["Te", 0.3073, 0.3347, 0.1324], ["Mo", 0.8064, 0.9998, 0.0684], ["Te", 0.4727, 0.6662, 0.0062], ["Te", 0.4731, 0.667, 0.1314], ["Mo", 0.6415, 0.1685, 0.0686], ["Te", 0.3071, 0.8348, 0.0049], ["Te", 0.3068, 0.8334, 0.132], ["Mo", 0.8064, 0.4995, 0.0686], ["Te", 0.4732, 0.1671, 0.0061], ["Te", 0.4742, 0.1681, 0.1319], ["Mo", 0.9727, 0.8335, 0.0686], ["Te", 0.6405, 0.5012, 0.0055], ["Te", 0.6411, 0.5013, 0.1321], ["Mo", 0.9731, 0.3354, 0.0682], ["Te", 0.6403, 0.0018, 0.0054], ["Te", 0.6402, 0.0008, 0.1317], ["O", 0.0838, 0.9966, 0.4799], ["O", 0.6964, 0.0448, 0.5009], ["O", 0.2641, 0.9493, 0.6371], ["B", 0.9903, 0.346, 0.6376], ["B", 0.534, 0.9413, 0.3], ["O", 0.8345, 0.6625, 0.5397], ["B", 0.7974, 0.1291, 0.4742], ["O", 0.1245, 0.1531, 0.6037], ["B", 0.5898, 0.2706, 0.5246], ["O", 0.5244, 0.824, 0.2961], ["O", 0.8133, 0.6235, 0.6793], ["B", 0.3765, 0.953, 0.6352], ["B", 0.3522, 0.1969, 0.4096], ["O", 0.6538, 0.4067, 0.4182], ["B", 0.5412, 0.5776, 0.7068], ["O", 0.4125, 0.7246, 0.7717], ["O", 0.8702, 0.4645, 0.407], ["O", 0.9431, 0.808, 0.2407], ["O", 0.716, 0.4006, 0.2432], ["B", 0.3971, 0.2902, 0.5267], ["B", 0.7809, 0.2133, 0.6767], ["O", 0.4257, 0.3113, 0.824], ["O", 0.5273, 0.2376, 0.741], ["O", 0.1607, 0.9123, 0.8837], ["O", 0.0653, 0.3429, 0.472], ["O", 0.2551, 0.6402, 0.5962], ["O", 0.0404, 0.84, 0.7667], ["B", 0.8647, 0.2639, 0.322], ["B", 0.1559, 0.1075, 0.4593], ["B", 0.4723, 0.9897, 0.8461], ["O", 0.6215, 0.9627, 0.7051], ["B", 0.7322, 0.023, 0.7273], ["O", 0.567, 0.5105, 0.8538], ["O", 0.2839, 0.7939, 0.5393], ["O", 0.633, 0.8361, 0.9079], ["O", 0.0708, 0.6676, 0.7608], ["B", 0.0526, 0.1704, 0.635], ["O", 0.3021, 0.2257, 0.372], ["O", 0.3649, 0.9486, 0.8714], ["O", 0.4694, 0.6025, 0.6068], ["O", 0.1322, 0.2976, 0.2539], ["O", 0.4451, 0.4068, 0.5078], ["O", 0.1034, 0.5503, 0.8172], ["O", 0.893, 0.4619, 0.517], ["B", 0.3991, 0.2495, 0.6622], ["O", 0.8388, 0.8899, 0.8172], ["B", 0.4923, 0.3841, 0.8621], ["B", 0.6866, 0.5865, 0.8682], ["B", 0.2905, 0.2692, 0.3306], ["O", 0.691, 0.6662, 0.482], ["O", 0.2606, 0.7672, 0.8027], ["O", 0.4904, 0.3407, 0.9057], ["B", 0.6897, 0.1646, 0.8365], ["B", 0.6107, 0.664, 0.5135], ["B", 0.2464, 0.2097, 0.5904], ["O", 0.0171, 0.3714, 0.8638], ["O", 0.4294, 0.9419, 0.5956], ["O", 0.5349, 0.4347, 0.2518], ["O", 0.0713, 0.4692, 0.6305], ["B", 0.0673, 0.9605, 0.7771], ["B", 0.8126, 0.6779, 0.4897], ["B", 0.8385, 0.8113, 0.8516], ["B", 0.5729, 0.0279, 0.6807], ["O", 0.328, 0.7293, 0.336], ["O", 0.6319, 0.0447, 0.2812], ["B", 0.9889, 0.8891, 0.4978], ["O", 0.6294, 0.1846, 0.5238], ["O", 0.7977, 0.2407, 0.8601], ["B", 0.4237, 0.7199, 0.3147], ["O", 0.9207, 0.2901, 0.7893], ["B", 0.0897, 0.7789, 0.7423], ["O", 0.4682, 0.2126, 0.4094], ["O", 0.2105, 0.1836, 0.2979], ["B", 0.1267, 0.1898, 0.2691], ["B", 0.7456, 0.8825, 0.789], ["O", 0.9566, 0.2506, 0.2994], ["B", 0.7582, 0.2212, 0.3989], ["O", 0.4783, 0.9201, 0.8099], ["O", 0.3259, 0.1177, 0.8645], ["O", 0.4839, 0.6144, 0.5036], ["B", 0.2123, 0.6759, 0.5572], ["O", 0.6982, 0.1521, 0.7878], ["O", 0.2347, 0.4872, 0.4223], ["O", 0.8724, 0.3132, 0.6566], ["O", 0.1581, 0.8234, 0.702], ["O", 0.8711, 0.7176, 0.3153], ["B", 0.0157, 0.5415, 0.5028], ["O", 0.1007, 0.5914, 0.5387], ["B", 0.3949, 0.5296, 0.6425], ["O", 0.9074, 0.1269, 0.478], ["B", 0.124, 0.4836, 0.8515], ["O", 0.2756, 0.2288, 0.5445], ["O", 0.7115, 0.416, 0.7113], ["O", 0.0648, 0.0407, 0.7452], ["B", 0.1474, 0.6598, 0.7937], ["B", 0.814, 0.2108, 0.7682], ["B", 0.3958, 0.8984, 0.5498], ["O", 0.67, 0.662, 0.6382], ["O", 0.5391, 0.683, 0.7217], ["O", 0.4436, 0.4945, 0.6792], ["O", 0.9457, 0.8273, 0.8715], ["O", 0.6588, 0.1466, 0.6638], ["O", 0.0594, 0.4847, 0.3819], ["B", 0.8979, 0.7675, 0.5659], ["B", 0.3349, 0.8453, 0.3386], ["O", 0.8347, 0.2131, 0.3653], ["O", 0.977, 0.8823, 0.5468], ["O", 0.3564, 0.3958, 0.3198], ["O", 0.2679, 0.4847, 0.6421], ["O", 0.782, 0.2076, 0.4449], ["B", 0.992, 0.5063, 0.4162], ["O", 0.889, 0.7592, 0.6146], ["B", 0.4006, 0.49, 0.5025], ["B", 0.3285, 0.4901, 0.3253], ["O", 0.5779, 0.1008, 0.8585], ["O", 0.9128, 0.7913, 0.4701], ["O", 0.0545, 0.5638, 0.4575], ["O", 0.0914, 0.9968, 0.823], ["O", 0.8102, 0.5615, 0.4686], ["O", 0.3349, 0.1209, 0.7812], ["O", 0.2357, 0.8496, 0.3576], ["B", 0.5998, 0.0644, 0.5136], ["B", 0.8926, 0.6825, 0.3592], ["O", 0.7255, 0.7147, 0.8669], ["B", 0.7265, 0.3528, 0.2869], ["O", 0.041, 0.4252, 0.2444], ["B", 0.7923, 0.471, 0.5032], ["B", 0.1925, 0.4275, 0.4642], ["O", 0.7661, 0.5438, 0.8784], ["O", 0.0152, 0.1059, 0.6767], ["O", 0.6558, 0.2267, 0.3863], ["B", 0.9137, 0.3045, 0.8386], ["B", 0.0411, 0.3273, 0.2659], ["O", 0.1023, 0.9717, 0.6707], ["O", 0.6244, 0.7934, 0.7927], ["B", 0.5954, 0.2872, 0.4034], ["O", 0.4068, 0.7429, 0.883], ["O", 0.017, 0.7283, 0.3732], ["O", 0.6742, 0.3949, 0.5201], ["B", 0.1987, 0.5313, 0.6212], ["B", 0.5977, 0.6599, 0.6003], ["B", 0.1738, 0.9157, 0.6711], ["O", 0.3338, 0.1812, 0.7018], ["B", 0.792, 0.6831, 0.6422], ["O", 0.481, 0.961, 0.5159], ["O", 0.7946, 0.6043, 0.3855], ["B", 0.3616, 0.1833, 0.8236], ["O", 0.4398, 0.9511, 0.323], ["B", 0.968, 0.7821, 0.2847], ["B", 0.5252, 0.7343, 0.7617], ["O", 0.8089, 0.1621, 0.7203], ["B", 0.2844, 0.9927, 0.8733], ["O", 0.6241, 0.348, 0.3105], ["O", 0.8204, 0.3328, 0.2992], ["O", 0.344, 0.2557, 0.6226], ["O", 0.2773, 0.1401, 0.4478], ["B", 0.7184, 0.531, 0.7049], ["B", 0.1144, 0.7986, 0.3432], ["O", 0.1169, 0.1926, 0.4506], ["O", 0.4201, 0.6071, 0.3121], ["O", 0.0121, 0.253, 0.6248], ["O", 0.0905, 0.8206, 0.2978], ["B", 0.0269, 0.2178, 0.467], ["B", 0.3981, 0.1798, 0.741], ["O", 0.4651, 0.2308, 0.532], ["B", 0.5143, 0.7833, 0.8976], ["O", 0.6249, 0.5457, 0.725], ["O", 0.2119, 0.4632, 0.3407], ["O", 0.2294, 0.5116, 0.8743], ["B", 0.0671, 0.9146, 0.8593], ["O", 0.7865, 0.9811, 0.757], ["O", 0.0285, 0.0728, 0.254], ["O", 0.8006, 0.9995, 0.2357], ["B", 0.168, 0.4811, 0.3825], ["B", 0.9109, 0.0347, 0.2445], ["B", 0.6148, 0.3995, 0.2671], ["B", 0.0632, 0.0371, 0.6971], ["O", 0.274, 0.4466, 0.4997], ["B", 0.383, 0.8015, 0.797], ["O", 0.6512, 0.7116, 0.5591], ["O", 0.4486, 0.9786, 0.676], ["B", 0.5896, 0.3211, 0.7053], ["B", 0.781, 0.5081, 0.4166], ["O", 0.5288, 0.3146, 0.6642], ["H", 0.6898, 0.0252, 0.2644], ["H", 0.4765, 0.4307, 0.2758], ["H", 0.9704, 0.433, 0.2549], ["H", 0.0202, 0.8565, 0.2233], ["H", 0.4339, 0.2515, 0.9093], ["H", 0.8453, 0.6075, 0.8914], ["H", 0.2974, 0.5996, 0.8742], ["H", 0.6673, 0.7831, 0.8956]]}, "definitions": "The barrier for holes is the channel's valence edge less the insulator's, and that for electrons is the insulator's conduction edge less the channel's. By our own rule, the glass's valence edge passes over one filled level for every 20 anions, which in oxides usually puts it 0.2 to 0.7 eV under the highest, and with nitrogen can put it further. Its conduction edge passes over up to as many empty levels that are spread over fewer than ten atoms.", "run_times": ["r²SCAN and HSE06 on the channel in our DFT code, 2 runs (3 to 12 atoms): 17 to 235 s each on 16 vCPUs (AMD EPYC, Intel Xeon).", "melt, quench and vibrations of the glass with PET-MAD, 6 runs (130 atoms): 1,594 to 1,760 s each on 4 vCPUs (Intel Xeon).", "r²SCAN relaxation of the glass in our DFT code, 6 runs (130 atoms): 505 to 1,236 s each on 16 vCPUs (AMD EPYC, Intel Xeon).", "levels of the glass in our DFT code, once with HSE06 and twice with dielectric-dependent PBE0, 6 runs (130 atoms): 222 to 370 s each on 16 vCPUs (AMD EPYC, Intel Xeon).", "melt and quench of the film with PET-MAD, 16 runs (192 atoms): 2,546 to 3,431 s each on 4 vCPUs (AMD EPYC).", "relaxation of the sheet on the film with PET-MAD and D3, 16 runs (228 atoms): 662 to 949 s each on 4 vCPUs (AMD EPYC).", "r²SCAN+rVV10 relaxation of the stack in our DFT code, 16 runs (228 atoms): 92 to 253 s each on 16 vCPUs (AMD EPYC, Intel Xeon)."]}